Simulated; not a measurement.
{"formula": "SbOF", "space_group": "Pnma", "property": "point defect", "of": {"defect": "O vacancy"}, "method": {"name": "r²SCAN+rVV10 supercell at one k-point, searched from several starting structures in PBEsol, corrected for its size, and set against HSE06's band edges", "program": "VASP 6.6.1, with our DFT code for the band edges and the permittivity, and pydefect 0.10.1 for the correction", "known_error": "Seven anion vacancies' levels were 0.6 eV from measured ones on average; formation energies were 0.5 eV off for Schottky and Frenkel pairs, nearly all in halides, and a like calculation of neutral oxygen vacancies was 0.8 eV off."}, "notes": ["Charges from +2 to −4 were calculated, in a supercell of 48 atoms whose images lie 9.8 Å apart. There, at one mean-value k-point, away from Γ, VASP relaxed 20 defect structures with PBEsol, and then, with r²SCAN+rVV10, the best at each charge that the defect held. A relaxation stops, often at its first step in the second functional, once it is predicted to gain under 4 meV more in the first or 8 meV in the second, and that gain is counted. One that runs out of steps may have up to 50 meV left. The size correction (after Kumagai and Oba) uses a static permittivity of 7 to 44 by axis.", "The remaining notes are on the crystal's structure and ground state.", "The gap in r²SCAN+rVV10 is typically 20 to 30% too narrow, by our tests."], "caution": "Some of these results are doubtful; see the notes after them.", "values": {"host_band_gap_eV": 4.18, "stable_charges": [2, 0], "further_charges_may_be_stable": true, "transition_levels": [{"charges": "+2/0", "above_valence_band_eV": 2.31, "below_conduction_band_eV": 1.88}], "formation_energy_with_fermi_level_at_valence_band_top_eV": {"+2": -2.61, "+1": 0.2, "0": 2.0}, "formation_energy_with_fermi_level_in_mid_gap_eV": 1.57, "growth_for_these_energies": {"favours_the_defect": "most", "chemical_potentials_from_elements_at_0_K_eV": {"O": -2.46}, "in_equilibrium_with": ["elemental Sb", "solid Sb₃O₂F₅ from the Materials Project"]}, "opposite_growth": {"chemical_potentials_from_elements_at_0_K_eV": {"O": -2.05}, "in_equilibrium_with": ["solid Sb₃O₂F₅ from the Materials Project", "solid SbO₂ from the Materials Project"], "adds_to_formation_energy_eV": 0.41}}, "structure": {"cell": {"a": 8.861, "b": 4.074, "c": 5.36}, "sites": [["Sb", "4c", 0.0718, 0.25, 0.2188], ["O", "4c", 0.4426, 0.25, 0.5891], ["F", "4c", 0.2666, 0.25, 0.0428]], "relaxed_in": "r²SCAN+rVV10", "starting_structure": "a measured one from the Crystallography Open Database"}, "ground_state": {"method": "r²SCAN+rVV10", "program": "our DFT code", "energy_above_hull_meV_per_atom": 0, "magnetic_order": "none"}, "notes_on_the_results": {"notes": ["Aligned by the mean electrostatic potential, HSE06's valence-band top lies 0.38 eV below r²SCAN+rVV10's, and its conduction-band bottom 0.31 eV above r²SCAN+rVV10's, whose gap is 3.50 eV with the supercell's settings. These values leave out spin–orbit coupling, which narrows the ground state's gap by 0.03 eV. Unless it is said below, a deep level stays put while those edges move, so its depth changes by that edge's shift.", "The level (+2/0) takes more than one electron at once (negative U), and there the charge +1 lies 0.50 eV higher.", "At a charge of +2, its 3 nearest Sb (at first 2.01 to 2.16 Å away) move about 0.2 Å outwards. At a charge of 0, its 3 nearest Sb (at first 2.01 to 2.16 Å away) move by up to 0.1 Å outwards and 0.2 Å inwards. At a charge of −4, one O atom nearby moves 1.8 Å, and then has 2 Sb at 1.99 to 2.21 Å.", "At a charge of −2 it or the atoms near it can rearrange, but the best such structure that was found misses being stable by 0.25 eV where it comes nearest: one O atom nearby moves 1.1 Å, and then has 3 Sb at 2.14 to 2.41 Å and 1 F at 2.60 Å.", "The following capture's numbers are only for information, and aren't settled, since the energy of one of its two charges isn't. At a charge of −4 the defect can capture a hole from the valence-band top, which frees 2.97 eV. The atoms then move, by 5.1 amu^½ Å in mass-weighted distance, and give 0.76 eV to phonons, so the emission peaks at 2.21 eV. Of that relaxation, 0.36 eV is the correction for the cell's size, mostly for the ions' polarisation beyond it. The motion and its forces are only those within the cell. By the forces that set off that motion, the phonons' mean energy is 36 meV, and so the Huang–Rhys factor is 21. That makes the band 0.39 eV wide at half its height in the cold, and 0.50 eV at 300 K. The two states' parabolas cross 1.6 eV up, which is the classical barrier to capture without light. Any error in HSE06's gap passes into these energies. This capture is at the level (−3/−4), 2.97 eV above the valence-band top and 1.21 eV below the conduction-band bottom. That isn't among the levels above, since the state at a charge of −3 misses being stable by 0.07 eV where it comes nearest. In that state, with one unpaired electron and 63% of the atoms' spin on one Sb, one O atom nearby moves 1.8 Å, and then has 3 Sb at 2.00 to 2.41 Å.", "At a charge of −2 at least one starting structure didn't settle, or rearranged the whole cell, and is left out. At a charge of −4 the defect has more electrons than its kind usually holds. The extra electrons may be trapped on the host's atoms beside it, and no run shows whether they would be lower if trapped far away.", "A charge more negative than −2 would be unusual for this defect, and isn't counted. Whether a charge more negative than 0 is stable isn't known, since that turns on an energy that this method can't give.", "These numbers aren't settled, and are only for information. With the Fermi level at the valence-band top, the formation energy came out at 5.49 eV at a charge of −1, 8.33 eV at −2, 11.19 eV at −3 and 14.16 eV at −4. Counted from the valence-band top, the runs put the level (0/−4) at 3.04 eV.", "F₂ and O₂ are taken as no richer than at 1000 K and 1 bar, and all else is at 0 K. With the Fermi level less than 1.31 eV above the valence-band top its energy is below zero, so it would form until it had pushed the Fermi level back.", "Only the nearest neighbours are listed, so longer bonds may be left out. HSE06 often makes so wide a gap too narrow, by a few tenths of an eV or, in the widest, by over 2 eV, so levels may lie further from one edge or both than is given, and one just inside the true gap may be missed. The edges' error also passes into the formation energies of charged states, and of those with a shallow or localised carrier."]}, "run_times": {"this_property": ["Our DFT code, r²SCAN single point, 2 runs (12 atoms): 7 s (48 k-points) and 9 s (180 k-points) on 4 vCPUs (AMD EPYC).", "Our DFT code, r²SCAN single point with band energies, 4 runs (12 atoms): from 9 s (48 k-points, bands at 6 k-points) to 19 s (48 k-points, bands at 84 k-points) on 4 vCPUs (AMD EPYC), summing to 52 s.", "Our DFT code, HSE06 single point with band energies (12 atoms, 32 k-points, bands at 3 k-points): 36 s on 16 vCPUs (AMD EPYC).", "Our DFT code, r²SCAN DFPT Γ-point phonons, permittivity and Born charges with their ground state (12 atoms, 48 k-points, further k-points of its own for the field's response): 24 s on 16 vCPUs (AMD EPYC).", "pydefect, finite-size charge corrections, 24 runs: 2 to 3 s each on 4 vCPUs, summing to 49 s.", "Its runs, timed or not, include those on the perfect crystal, and any on an element, but not those behind its hull of competing phases."]}}